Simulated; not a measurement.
{"material": "amorphous SiO₂/largely crystalline HfO₂ with an oxide layer of 50% Ti and 50% U", "family": "dipole layers between amorphous silica and largely crystalline hafnia", "design": {"dopant": "U", "codopant": "Ti", "share": 50}, "added_cations_1e14_per_cm2": {"Ti": 3.63, "U": 3.63}, "method": "Learned potentials made this structure. NEP89 quenched the two films, and PET-MAD relaxed them, and then, with every mass set to 25 u, melted the middle of the stack at 5000 K, held it at 3200 K for 4.5 ps, cooled it to 1400 K in 9 ps and then to 100 K, and relaxed it. r²SCAN at 500 eV (PAW, Γ point, dipole correction) then relaxed it for up to 12 steps, towards 0.12 eV/Å. Atoms tagged 0 stayed where the potentials put them, and those tagged 2 moved as one body. The undoped stacks' and crystalline oxides' values were calculated beforehand in the DFT code, with the same PAW files. A threshold shift is the vacuum step of a blank, which is the same stack with a layer of HfO₂, less this stack's.", "check_against_measurements": "This method missed its check: for six elements, differences between mean shifts were 0.32 V off, where 0.25 was allowed and predicting no change gives 0.44. That supports a large change's direction, and not its size. The other quantities are unchecked. Measured with Ti alone, in other stacks: about +0.25 V for 1 nm of its oxide (Maeng et al., Applied Physics Letters 96, 082905, 2010). No measured shift was compared for U.", "limits": "There is no silicon channel, gate metal or fixed charge, and the layer was put at the interface by hand. The potentials have no explicit long-range electrostatics. PET-MAD's energies favour large dipoles more than r²SCAN's do, so it probably exaggerates differences between layers. The slab's free faces can set its gap. The melt's height is fixed by an assumed volume for each oxide, which the added thickness mostly repeats.", "note": "This is one small glass. Its step scatters from glass to glass by 0.6 to 1.2 V, depending on the layer, so only the mean of many is a prediction. A state's shares are as the DFT code divides it among the atoms, and another division would give other shares.", "zero_of_the_shifts": "The blank only adds HfO₂ to HfO₂, which should shift nothing, yet its vacuum step lies 0.26 ± 0.05 V from that of the stack with no layer, for an unknown cause. So the zero of these shifts is unsure by about that much, and those from the blank were mostly more negative than the measured ones. This layer's mean shift is negative from the blank and positive from the stack with no layer, so the calculation doesn't show which way it moves a threshold.", "threshold_shift_of_all_cells_V": {"mean": -0.193, "standard_error": 0.068, "cells": 116, "mean_from_the_stack_with_no_layer": 0.072}, "r2SCAN": {"vacuum_step_hafnia_less_silica_eV": -2.557, "slab_gap_eV": 1.531, "highest_filled_state_shares": {"O": 0.95, "Si": 0.02, "Hf": 0.01, "U": 0.02, "Ti": 0.01}, "lowest_empty_state_shares": {"O": 0.13, "Si": 0.0, "Hf": 0.01, "U": 0.86, "Ti": 0.0}, "threshold_shift_V": 0.613, "largest_force_left_eV_per_angstrom": 0.049, "dopants": {"Ti": {"effective_coordination_number": 4.33, "oxygen_bond_angstrom": 1.864, "share_of_its_oxygens_on_Si": 0.31, "share_of_its_oxygens_on_Hf": 0.56}, "U": {"effective_coordination_number": 5.31, "oxygen_bond_angstrom": 2.073, "share_of_its_oxygens_on_Si": 0.05, "share_of_its_oxygens_on_Hf": 0.75}}, "Si_O_Si_bridges": 44, "oxygens_on_one_Si": 8, "O_O_bonds": 0}, "structure_from_the_learned_potentials": {"cell_angstrom": [10.5, 10.5, 30.0], "elements": "O O O O O Si Si O Si Si Si Si O O O O O O Si O O O Si O Si Si O Si Si O O O O O O Si O O O O Si O O O O Si Si Si O O O Si Si Si O O O O O O O Si O O O Si O O Si Si O O Hf Hf O Hf Hf O Hf O O O O O Hf O O O O Hf O O Hf Hf Hf Hf Hf O Hf O O Hf Hf O O O O O O O O Hf O O Hf O Hf O O O O O Hf O O Hf O O O O O Hf O O O O Hf O Hf O O O Hf O O U Ti Ti O O O U O O O O O O O O O O O Ti O U O O O U O Ti", "tags": "1110001010101101001111000100110001011100111010110101001111011100011100002121211222111211111221211111222121112222222222212111111221222111211212221111111111111111111111111111", "positions_angstrom": [[7.143, 0.665, 9.814], [1.063, 7.931, 9.518], [3.529, 4.296, 15.208], [3.056, 2.138, 5.411], [9.836, 2.84, 7.704], [6.588, 8.017, 8.661], [1.796, 5.43, 12.76], [6.633, 6.939, 7.457], [2.64, 8.237, 9.412], [5.746, 5.693, 6.969], [4.124, 4.05, 13.715], [9.728, 3.36, 6.15], [9.27, 9.875, 10.588], [0.321, 1.354, 18.543], [7.892, 8.933, 8.506], [0.947, 4.296, 13.568], [4.562, 0.267, 6.579], [6.863, 2.815, 7.644], [7.912, 6.566, 11.026], [10.008, 3.439, 11.371], [1.881, 6.482, 14.061], [6.727, 7.26, 10.101], [1.737, 2.535, 6.245], [1.404, 1.349, 7.321], [3.181, 6.99, 6.824], [0.388, 6.536, 9.996], [0.522, 5.616, 8.653], [4.098, 9.515, 7.445], [9.95, 10.051, 12.046], [0.751, 9.062, 12.081], [2.936, 9.624, 8.597], [5.341, 8.984, 8.334], [10.031, 4.957, 6.275], [0.024, 1.063, 12.207], [1.696, 6.51, 6.423], [0.614, 2.235, 11.27], [3.105, 8.4, 10.969], [5.676, 4.45, 13.672], [3.284, 7.019, 8.459], [5.412, 4.876, 8.33], [3.503, 1.67, 12.049], [0.592, 1.688, 9.76], [9.642, 7.791, 15.053], [1.871, 3.975, 7.013], [5.328, 2.088, 16.329], [6.883, 3.196, 6.049], [2.681, 7.724, 14.802], [8.475, 3.75, 11.89], [3.531, 8.483, 6.322], [2.085, 4.096, 21.068], [0.426, 2.668, 5.289], [2.353, 9.231, 12.175], [5.512, 3.273, 8.444], [0.095, 1.511, 8.277], [9.358, 6.841, 10.326], [3.98, 6.044, 19.329], [1.173, 5.96, 11.35], [5.679, 9.256, 21.044], [6.562, 4.777, 5.92], [4.996, 1.211, 11.474], [2.826, 8.813, 13.643], [8.422, 10.247, 9.284], [9.449, 0.382, 8.179], [4.343, 6.039, 6.244], [8.344, 2.953, 5.442], [6.386, 1.742, 10.794], [5.695, 2.943, 9.964], [7.793, 4.933, 10.992], [0.892, 5.282, 7.115], [4.426, 1.811, 6.202], [4.299, 2.592, 7.625], [5.72, 2.302, 5.354], [7.391, 1.704, 24.281], [7.622, 10.245, 17.128], [2.138, 0.561, 24.7], [0.367, 7.972, 20.607], [3.89, 1.711, 24.28], [6.776, 1.5, 18.662], [0.014, 7.828, 16.906], [2.135, 5.814, 24.708], [0.388, 2.964, 22.702], [9.138, 8.254, 24.65], [7.427, 9.472, 19.074], [7.895, 7.112, 12.539], [3.87, 2.643, 20.557], [5.643, 0.561, 24.704], [3.905, 8.968, 19.186], [0.302, 4.027, 19.063], [9.544, 9.662, 16.991], [7.186, 2.632, 20.468], [2.181, 5.19, 17.214], [0.386, 5.49, 22.894], [3.886, 6.964, 24.278], [3.769, 3.217, 16.928], [9.139, 9.622, 23.172], [5.996, 5.584, 18.979], [7.605, 8.088, 20.544], [8.253, 1.547, 16.591], [9.219, 5.387, 19.434], [9.244, 6.735, 20.943], [9.136, 5.812, 24.711], [0.387, 1.707, 24.281], [5.639, 9.626, 23.175], [5.556, 1.441, 20.836], [5.638, 5.817, 24.708], [3.132, 3.507, 18.895], [7.798, 6.704, 18.919], [0.688, 8.963, 18.799], [7.39, 0.239, 22.883], [5.637, 3.003, 24.655], [9.139, 2.999, 24.663], [2.137, 9.628, 23.172], [2.135, 8.256, 24.644], [0.387, 8.216, 22.691], [7.389, 6.962, 24.28], [0.387, 0.243, 22.886], [9.138, 4.372, 23.189], [7.397, 2.962, 22.702], [5.634, 8.257, 24.65], [1.752, 8.035, 16.094], [3.889, 8.216, 22.692], [1.991, 1.547, 20.698], [2.103, 5.31, 19.312], [7.344, 4.17, 16.005], [2.003, 9.48, 20.98], [5.549, 10.373, 19.325], [0.289, 0.754, 14.853], [7.393, 8.211, 22.694], [3.887, 5.489, 22.895], [9.165, 4.097, 21.067], [3.891, 0.242, 22.888], [5.638, 4.377, 23.186], [2.14, 3.002, 24.656], [2.774, 0.262, 12.113], [1.881, 2.613, 16.412], [9.034, 1.617, 20.622], [0.386, 6.964, 24.278], [0.341, 6.589, 18.904], [4.073, 7.625, 20.657], [9.137, 0.556, 24.701], [9.248, 9.258, 21.087], [7.39, 5.488, 22.894], [2.135, 4.375, 23.184], [3.89, 2.964, 22.698], [2.219, 2.579, 11.466], [2.191, 10.3, 19.042], [8.233, 8.201, 14.114], [6.776, 2.816, 17.1], [3.862, 1.096, 18.995], [7.232, 9.182, 15.438], [5.735, 6.849, 17.46], [0.247, 2.582, 20.534], [10.144, 5.841, 16.568], [6.931, 6.818, 14.966], [8.496, 4.298, 13.413], [7.622, 4.042, 18.98], [3.901, 2.475, 13.391], [2.122, 6.859, 20.778], [5.637, 9.644, 17.276], [2.068, 0.068, 17.159], [5.569, 3.996, 20.829], [5.382, 4.048, 17.816], [3.341, 4.956, 12.597], [5.746, 7.972, 16.141], [10.059, 3.283, 15.934], [0.14, 1.226, 16.552], [7.526, 2.409, 11.743], [5.931, 6.782, 20.7], [8.858, 9.66, 13.147], [0.985, 4.572, 15.704], [4.186, 7.536, 15.313], [7.182, 5.048, 14.466]]}, "structure_after_r2SCAN": {"cell_angstrom": [10.5, 10.5, 30.0], "elements": "O O O O O Si Si O Si Si Si Si O O O O O O Si O O O Si O Si Si O Si Si O O O O O O Si O O O O Si O O O O Si Si Si O O O Si Si Si O O O O O O O Si O O O Si O O Si Si O O Hf Hf O Hf Hf O Hf O O O O O Hf O O O O Hf O O Hf Hf Hf Hf Hf O Hf O O Hf Hf O O O O O O O O Hf O O Hf O Hf O O O O O Hf O O Hf O O O O O Hf O O O O Hf O Hf O O O Hf O O U Ti Ti O O O U O O O O O O O O O O O Ti O U O O O U O Ti", "tags": "1110001010101101001111000100110001011100111010110101001111011100011100002121211222111211111221211111222121112222222222212111111221222111211212221111111111111111111111111111", "positions_angstrom": [[7.146, 0.663, 9.728], [1.062, 7.921, 9.531], [3.559, 3.997, 15.085], [3.056, 2.138, 5.411], [9.836, 2.84, 7.704], [6.588, 8.017, 8.661], [1.858, 5.208, 12.625], [6.633, 6.939, 7.457], [2.639, 8.23, 9.401], [5.746, 5.693, 6.969], [4.215, 3.894, 13.589], [9.728, 3.36, 6.15], [9.23, 9.873, 10.601], [0.352, 0.849, 18.451], [7.892, 8.933, 8.506], [1.069, 3.957, 13.33], [4.562, 0.267, 6.579], [6.863, 2.815, 7.644], [7.902, 6.481, 10.975], [9.997, 3.326, 11.26], [1.856, 6.128, 14.019], [6.74, 7.223, 10.084], [1.737, 2.535, 6.245], [1.404, 1.349, 7.321], [3.181, 6.99, 6.824], [0.4, 6.515, 9.988], [0.522, 5.616, 8.653], [4.098, 9.515, 7.445], [9.954, 9.985, 12.034], [0.754, 9.007, 12.028], [2.936, 9.624, 8.597], [5.341, 8.984, 8.334], [10.031, 4.957, 6.275], [0.017, 1.0, 12.244], [1.696, 6.51, 6.423], [0.624, 2.128, 11.258], [3.123, 8.353, 10.96], [5.752, 4.333, 13.624], [3.284, 7.019, 8.459], [5.412, 4.876, 8.33], [3.546, 1.484, 11.978], [0.606, 1.565, 9.763], [9.694, 7.495, 14.91], [1.871, 3.975, 7.013], [5.355, 1.655, 16.154], [6.883, 3.196, 6.049], [2.669, 7.368, 14.75], [8.478, 3.648, 11.791], [3.531, 8.483, 6.322], [2.021, 3.464, 20.884], [0.426, 2.668, 5.289], [2.353, 9.099, 12.201], [5.512, 3.273, 8.444], [0.095, 1.511, 8.277], [9.38, 6.804, 10.379], [3.928, 5.498, 19.164], [1.218, 5.859, 11.294], [5.619, 8.657, 20.89], [6.562, 4.777, 5.92], [4.979, 1.022, 11.298], [2.719, 8.501, 13.638], [8.429, 10.243, 9.262], [9.449, 0.382, 8.179], [4.343, 6.039, 6.244], [8.344, 2.953, 5.442], [6.364, 1.68, 10.721], [5.669, 2.93, 9.972], [7.8, 4.848, 10.917], [0.892, 5.282, 7.115], [4.426, 1.811, 6.202], [4.299, 2.592, 7.625], [5.72, 2.302, 5.354], [7.342, 1.07, 24.125], [7.608, 9.858, 17.059], [2.089, -0.074, 24.544], [0.319, 7.375, 20.449], [3.841, 1.076, 24.125], [6.746, 0.97, 18.497], [-0.015, 7.367, 16.743], [2.086, 5.18, 24.552], [0.338, 2.329, 22.546], [9.089, 7.619, 24.494], [7.386, 8.927, 18.94], [7.815, 6.982, 12.507], [3.847, 2.072, 20.392], [5.594, -0.074, 24.548], [3.84, 8.427, 19.028], [0.255, 3.475, 18.902], [9.539, 9.271, 16.883], [7.153, 2.07, 20.313], [2.144, 4.664, 17.062], [0.336, 4.855, 22.738], [3.836, 6.33, 24.122], [3.781, 2.772, 16.714], [9.089, 8.987, 23.016], [5.946, 5.114, 18.788], [7.551, 7.516, 20.391], [8.334, 1.147, 16.538], [9.164, 4.83, 19.279], [9.191, 6.121, 20.804], [9.086, 5.178, 24.555], [0.338, 1.072, 24.125], [5.59, 8.991, 23.02], [5.544, 0.861, 20.688], [5.588, 5.182, 24.552], [3.127, 2.939, 18.712], [7.777, 6.17, 18.749], [0.633, 8.428, 18.666], [7.341, -0.396, 22.727], [5.588, 2.368, 24.5], [9.09, 2.364, 24.508], [2.088, 8.993, 23.016], [2.086, 7.621, 24.488], [0.338, 7.581, 22.535], [7.339, 6.327, 24.124], [0.338, -0.392, 22.73], [9.088, 3.737, 23.033], [7.348, 2.327, 22.546], [5.585, 7.622, 24.494], [1.778, 7.591, 16.085], [3.84, 7.582, 22.536], [1.959, 0.926, 20.578], [2.068, 4.738, 19.132], [7.423, 3.743, 15.922], [1.963, 8.843, 20.832], [5.504, 9.805, 19.194], [0.367, 0.155, 14.748], [7.344, 7.576, 22.538], [3.838, 4.854, 22.739], [9.107, 3.477, 20.888], [3.842, -0.392, 22.732], [5.589, 3.742, 23.03], [2.091, 2.367, 24.5], [2.847, 0.105, 12.332], [1.876, 2.174, 16.174], [9.023, 1.027, 20.448], [0.337, 6.329, 24.122], [0.273, 6.034, 18.728], [3.998, 7.059, 20.493], [9.088, -0.079, 24.546], [9.208, 8.652, 20.925], [7.341, 4.854, 22.738], [2.086, 3.74, 23.029], [3.841, 2.33, 22.543], [2.258, 2.375, 11.417], [2.138, 9.767, 18.916], [8.266, 8.014, 14.016], [6.785, 2.405, 16.971], [3.814, 0.521, 18.883], [7.197, 8.899, 15.328], [5.658, 6.47, 17.372], [0.221, 2.01, 20.366], [10.174, 5.383, 16.274], [7.044, 6.508, 15.016], [8.581, 4.182, 13.324], [7.562, 3.495, 18.814], [4.061, 2.328, 13.25], [2.058, 6.239, 20.624], [5.606, 9.218, 17.158], [2.02, -0.407, 17.03], [5.518, 3.401, 20.679], [5.351, 3.606, 17.619], [3.427, 4.812, 12.489], [5.739, 7.593, 16.036], [10.079, 2.795, 15.604], [0.119, 0.762, 16.396], [7.491, 2.334, 11.708], [5.873, 6.211, 20.544], [8.891, 9.511, 13.146], [1.009, 4.093, 15.464], [4.203, 7.15, 15.16], [7.28, 4.782, 14.462]]}, "run_times": ["melt and quench of 2 cells with the learned potential PET-MAD, 64 runs (172 atoms): 2,239 to 7,518 s each on 4 vCPUs (AMD EPYC, Intel Xeon).", "r²SCAN relaxation, 127 runs (172 atoms): 419 to 7,161 s each on 16 vCPUs (AMD EPYC, Intel Xeon).", "HSE06 single point, 3 runs (172 atoms): 728 to 854 s each on 16 vCPUs (AMD EPYC)."]}